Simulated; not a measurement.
{"formula": "Ru2Sb3As", "space_group": "Pm", "property": "Bader charges", "method": {"name": "r²SCAN, with Bader's analysis of the density", "program": "our DFT code", "known_error": "In our tests on over 100 crystals, our DFT code's and VASP's mean charges of an element differed by 0.01 e in the median, and by about 0.3 e at most, in perchlorates, where our DFT code's match a calculation with all the electrons."}, "notes": ["Sites are numbered by element in the order of the structure's list, and are given only where an element's atoms differ by 0.05 e or more.", "A Bader charge is not an oxidation state: in a salt it's usually smaller, and in an alloy it also counts how the atoms share the space.", "Our own script averages the atoms' charges, and gives any maximum of the density on a bond between two like atoms of a non-metal or metalloid to those atoms.", "The values leave out spin–orbit coupling."], "caution": "The crystal's structure or ground state is in some doubt; see the notes after the results.", "values": {"mean_charges_e": {"Ru": -0.28, "Sb": 0.23, "As": -0.14}, "charges_of_unlike_sites_e": {"Ru1": -0.24, "Ru2": -0.32}, "mean_basin_volumes_Å3": {"Ru": 17.7, "Sb": 22.3, "As": 19.7}}, "structure": {"cell": {"a": 5.848, "b": 3.167, "c": 6.598, "beta": 91.24}, "sites": [["Ru", "1a", 0, 0, 0], ["Ru", "1b", 0.4784, 0.5, 0.4829], ["Sb", "1a", 0.1669, 0, 0.6357], ["Sb", "1a", 0.8023, 0, 0.3508], ["Sb", "1b", 0.6572, 0.5, 0.8593], ["As", "1b", 0.2995, 0.5, 0.1331]], "relaxed_in": "r²SCAN", "starting_structure": "a calculated one from the Open Quantum Materials Database"}, "ground_state": {"method": "r²SCAN", "program": "our DFT code", "energy_above_hull_meV_per_atom": 37, "magnetic_order": "none"}, "notes_on_the_results": {"notes": ["The remaining notes are on the crystal's structure and ground state.", "In r²SCAN, a gap as narrow as this crystal's is often half the real one, or less."]}, "run_times": {"this_property": ["Our DFT code, r²SCAN single point with Bader charges (6 atoms, 320 k-points): 31 s on 4 vCPUs (AMD EPYC)."]}}